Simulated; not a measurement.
{"formula": "NaB15", "space_group": "Imma", "property": "relaxed structure and ground state", "method": {"name": "r²SCAN+D3", "program": "dft", "in_general": "The crystal is relaxed with density functional theory in a plane-wave PAW code, using r²SCAN+D3, with spin. That is r²SCAN, a meta-GGA functional, with the D3(BJ) correction for dispersion forces. DFT starts from a learned potential's guess (PET-MAD or PET-OMat) where that lies near the starting structure, and from the starting structure too where the guess goes far. A few collinear magnetic orders are tried wherever a moment survives, and the relaxation keeps the starting symmetry unless such an order lowers it. All this is at 0 K, for perfectly ordered crystals, without zero-point energy, spin–orbit coupling or a Hubbard U. D3 adds an attraction between pairs of atoms, whose strength goes by their elements and their numbers of neighbours. It is used with Becke–Johnson damping and without its three-body term. D4 has one, but its pair terms differ too, since they depend on charges and have other fitted numbers. In the binding between layers, chains or molecules, that difference outweighed the triples in about half of 38 crystals that we compared. For some elements the pairs' strength can change abruptly with the number of neighbours, which put steps of up to 75 meV per atom in the energies of their measured crystals as we scaled the cells. Such steps turned up with Cr, Mn, Fe, Co, Ni, Ge, Mo, Tc, Ru, Pd, In, Sn, W, Re, Tl and Pb, though seldom with some of them."}, "structure": {"cell": {"a": 5.816, "b": 10.23, "c": 8.392}, "sites": [["Na", "4e", 0, 0.25, 0.1618], ["B", "4e", 0, 0.25, 0.7548], ["B", "8h", 0, 0.1022, 0.6518], ["B", "8h", 0, 0.1455, 0.896], ["B", "8h", 0, 0.1649, 0.4525], ["B", "16j", 0.1606, 0.0474, 0.3344], ["B", "16j", 0.2475, 0.0815, 0.5359]], "relaxed_in": "r²SCAN+D3", "starting_structure": "a calculated one from the Materials Project", "before_relaxation": {"space_group": "Imma", "cell": {"a": 5.837, "b": 10.263, "c": 8.427}, "sites": [["Na", "4e", 0, 0.25, 0.1617], ["B", "4e", 0, 0.25, 0.7557], ["B", "8h", 0, 0.1026, 0.6514], ["B", "8h", 0, 0.1452, 0.8965], ["B", "8h", 0, 0.1648, 0.4522], ["B", "16j", 0.1605, 0.0471, 0.3343], ["B", "16j", 0.2473, 0.0815, 0.5357]]}}, "values": {"volume_Å3_per_atom": 7.8, "density_g_per_cm3": 2.46, "formation_energy_eV_per_atom": -0.078, "band_gap_eV": 0.0, "magnetic_order": "none"}, "notes_on_the_results": {"notes": ["Relaxed NaB₁₅: space group Imma, 32 atoms in the primitive cell, 7.80 Å³ per atom, 2.46 g/cm³", "Neighbours: Na has 16 B at 2.47 to 2.86 Å [4 more B at 3.18 Å]. B1 has 4 B (2 at 1.60 and 2 at 1.74 Å). B2 has 7 B (6 at 1.74 to 1.80 and 1 at 2.10 Å). B3 has 5 B (3 at 1.60 to 1.71 and 2 at 2.10 to 2.14 Å) and 1 Na at 2.47 Å. B4 has 6 B at 1.74 to 1.82 Å and 1 Na at 2.59 Å. B5 has 6 B at 1.76 to 1.87 Å and 2 Na at 2.70 and 2.86 Å. B6 has 6 B at 1.71 to 1.81 Å and 1 Na at 2.81 Å. The shortest Na–Na distance is 3.26 Å.", "Formation energy: −0.078 eV per atom, from bcc Na (space group Im-3m) and α-rhombohedral B (space group R-3m).", "Magnetism: no moments survive from a start with parallel spins.", "Band gap (r²SCAN+D3): none, as the valence and conduction bands overlap, by at least 0.05 eV. The density of states at the Fermi level, averaged over about 0.1 eV, is under 0.02 per eV per atom."]}, "run_times": {"this_calculation": ["The learned potential PET-MAD, first guess at the structure, which DFT may not use (32 atoms): 14 s on 4 vCPUs (Intel Xeon).", "r²SCAN+D3 single point, 3 runs (32 atoms, 45 k-points): from 12 s (light settings) to 19 s (spin-polarised, light settings) on 4 vCPUs (Intel Xeon), summing to 48 s.", "r²SCAN+D3 single point, 2 runs (32 atoms): 8 s (192 k-points) and 10 s (360 k-points) on 16 vCPUs (Intel Xeon).", "r²SCAN+D3 relaxation (32 atoms, 75 k-points, 7 steps): 13 s on 16 vCPUs (Intel Xeon).", "r²SCAN+D3 single point with band energies, 4 runs (32 atoms, 192 k-points): from 8 s (bands at 15 k-points) to 32 s (bands at 517 k-points) on 16 vCPUs, summing to 69 s.", "s-dftd3, D3 dispersion energies at several volumes (32 atoms): 1 s on 4 vCPUs (AMD EPYC).", "Together these used 31 vCPU-minutes."]}}